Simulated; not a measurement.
{"formula": "PdCrIrO6", "space_group": "P-31c", "property": "orbital make-up of the electronic states", "method": {"name": "r²SCAN, with Löwdin's projections of the states", "program": "our DFT code", "known_error": "In our tests on 61 crystals, our DFT code and VASP agreed within 0.05 eV on a centre and 1 point on a share nine times in ten, but another choice of orbitals often changes a share by 10 to 60% of itself, and typically moves a centre by 0.1 eV, or by 0.3 for an early metal's d and 0.7 for a metal's p."}, "notes": ["Our DFT code projects the states on free atoms' orbitals, made orthogonal by Löwdin's method, and our own script averages over energy, so counts and shares are approximate.", "A shell's centre is the mean energy of the middle 80% of its filled states, over all its element's atoms, and its marks are the means around their 10% and 90% points. Its count includes its share of the bonds, so a formally empty shell has one too.", "What a shell has below the lowest energy that is counted, as in the 2s bands of N, O and F, is left out, so its count can be short.", "Energies are from the Fermi level, and states are counted down to −12 eV. A shell may have gaps between its marks, so its centre is a mean and needn't be a level. Weight in a distant band can pull a mark far out, and the centre too.", "Densities of states are of both spins, and are converged to about 5%, except beside narrow peaks and in dips. Those at the Fermi level are averaged over about 0.1 eV, so beside a steep edge they take in its tail.", "The rest of the states lies in shells that aren't named, such as most elements' outer s, or in no orbital, as between the atoms. Most metals' empty p shells aren't projected on, so their neighbours' counts and shares take in part of that weight.", "These states are calculated without spin–orbit coupling, which would split Ir 5d.", "The remaining notes are on the crystal's structure and ground state.", "Without a U, r²SCAN can turn an insulating oxide or halide with moments into a metal.", "The magnetic orders were compared without spin–orbit coupling, which is strong on Ir, and can change which is lowest.", "r²SCAN can give a metal moments that are too large, or that the real one lacks, and can choose the wrong order."], "structure": {"cell": {"a": 4.942, "c": 8.699}, "sites": [["Pd", "2b", 0, 0, 0], ["Cr", "2c", "1/3", "2/3", 0.25], ["Ir", "2d", "2/3", "1/3", 0.25], ["O", "12i", -0.0064, 0.3481, 0.6273]], "relaxed_in": "r²SCAN", "starting_structure": "a calculated one from the Alexandria database"}, "values": {"filled_shells": {"Pd 4d": {"electrons_per_atom": 8.0, "centre_eV": -4.02, "lower_mark_eV": -7.3, "upper_mark_eV": -1.6}, "Cr 3d": {"electrons_per_atom": 4.0, "centre_eV": -3.25, "lower_mark_eV": -6.9, "upper_mark_eV": -0.5}, "Ir 5d": {"electrons_per_atom": 6.4, "centre_eV": -4.58, "lower_mark_eV": -7.7, "upper_mark_eV": -0.6}, "O 2p": {"electrons_per_atom": 4.8, "centre_eV": -4.54, "lower_mark_eV": -7.5, "upper_mark_eV": -1.4}}, "states_at_the_fermi_level_per_eV_per_atom": 0.27, "mean_states_per_eV_per_atom_in_ranges_from_the_fermi_level": {"−1.5 to 0 eV": 0.53, "−0.3 to 0 eV": 0.3, "0 to 0.3 eV": 0.4, "0 to 1.5 eV": 0.43}, "shares_at_the_fermi_level_percent": {"O 2p": 43, "Cr 3d": 25, "Ir 5d": 20, "Pd 4d": 8, "the rest": 4}, "states_at_the_fermi_level_per_eV_per_atom_of_its_element": {"Pd 4d": 0.18, "Cr 3d": 0.6, "Ir 5d": 0.49, "O 2p": 0.17}}, "ground_state": {"method": "r²SCAN", "program": "our DFT code", "energy_above_hull_meV_per_atom": 80, "magnetic_order": "ferrimagnetic"}, "notes_on_the_results": {"notes": ["Within 1.5 eV of the Fermi level the density of states, per eV and atom and averaged over about 0.1 eV, is highest (0.74) at −0.45 eV. Within 1.5 eV of the Fermi level it is lowest (0.18) at the upper end of that range."]}, "run_times": {"this_property": ["Our DFT code, r²SCAN single point with density of states (18 atoms, 256 k-points, 1,800-point k-mesh for the density of states, spin-polarised): 43 s on 16 vCPUs (AMD EPYC)."]}}